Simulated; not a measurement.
{"formula": "CuInCr4S8", "space_group": "F-43m", "property": "effective masses", "method": {"name": "r²SCAN without spin–orbit coupling or phonons, as the bare bands' conductivity masses, averaged over each edge's carriers at 300 K", "program": "The DFT code and BoltzTraP2 26.3.1", "known_error": "We have no test on magnets, whose masses depend strongly on the functional."}, "notes": ["The distance to the next band is the least at one k-point, among the states within 0.1 eV of the edge.", "The masses are averaged over magnetic domains.", "Spin–orbit coupling on its heavy atoms can change the masses markedly.", "Spin–orbit coupling splits a degenerate valence top, and in our tests on nine cubic crystals made the holes' density-of-states mass 1.8 times lighter.", "The moments are held in their order, which a real crystal may have lost at 300 K. Another order, even of nearly the same energy, can halve or double a heavy mass.", "The remaining notes are on the crystal's structure and ground state.", "r²SCAN can choose the wrong magnetic order, or give one to a crystal that really has none."], "caution": "The crystal's structure or ground state is in some doubt; see the notes after the results.", "values": {"electron_mass_mₑ": 0.92, "electron_density_of_states_mass_mₑ": 1.1, "effective_density_of_conduction_states_at_300_K_per_cm3": 2.9e+19, "distance_to_the_next_conduction_band_of_its_spin_eV": 0.2, "hole_mass_mₑ": 2.8, "hole_density_of_states_mass_mₑ": 5.8, "effective_density_of_valence_states_at_300_K_per_cm3": 3.5e+20, "distance_to_the_next_valence_band_of_its_spin_eV": 0.0}, "structure": {"cell": {"a": 10.073}, "sites": [["Cu", "4a", 0, 0, 0], ["In", "4c", 0.25, 0.25, 0.25], ["Cr", "16e", 0.6304, 0.6304, 0.6304], ["S", "16e", 0.3897, 0.3897, 0.3897], ["S", "16e", 0.8676, 0.8676, 0.8676]], "relaxed_in": "r²SCAN", "starting_structure": "a calculated one from the Materials Cloud three-dimensional crystals database, as copied in the data set Massive Atomic Diversity"}, "ground_state": {"method": "r²SCAN", "program": "dft", "energy_above_hull_meV_per_atom": 0, "magnetic_order": "antiferromagnetic"}, "notes_on_the_results": {"notes": ["Two bands of one spin meet at the valence top.", "The magnetic cell is twice as large as the crystal's primitive cell. That folds the bands, so the next band can be the same one, brought from another wavevector.", "The remaining notes are on the crystal's structure and ground state.", "In its magnetic order, a distortion strains the crystal by up to 0.3% and shifts atoms by up to 0.01 Å, which is averaged out in the structure that is given.", "Without a U, the gap in r²SCAN of a compound with moments on an open d shell can be several times too narrow."]}, "run_times": {"this_property": ["r²SCAN single point with band energies, 7 runs (28 atoms, 108 k-points, spin-polarised): from 2.4 min (bands at 1 k-point) to 12 min (bands at 320 k-points) on 16 vCPUs, summing to 45 min.", "BoltzTraP2, band interpolation and Boltzmann transport (28 atoms, 16 bands, 311 irreducible k-points): 6 s on 4 vCPUs (AMD EPYC).", "Together these used 12 vCPU-hours."]}}